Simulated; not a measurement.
{"step": "SiCl4* → SiCl3* + Cl*", "face": "C54-TiSi₂(131)", "about": "Part of a network of reactions for the thermal atomic layer deposition of TiSi2 on itself. The slab was cut from the crystal at rev-vdW-DF2's lattice (a = 4.805, b = 8.267, c = 8.541 Å), and is 7.5 Å thick, with its lowest 50% of atoms held and Si and Ti outermost. In rev-vdW-DF2 its surface energy is 10% above that of the lowest face that was tried, (111), at chemical potentials midway between those of the film's equilibria with its two neighbouring solids. In rev-vdW-DF2's tests of this slab with Cl, CO and an adatom, a finer k-mesh than the energies' moved an energy of adsorption by up to 0.01 eV (0.8%), a wider cell (where the site was the same) by 0.008 eV (0.5%), and more held layers by 0.01 eV (0.7%), where the percentages are of those energies' mean size. By rev-vdW-DF2's static energies this ending would take up more Si even at the film's Si-poor limit, so a lone fragment here binds to a face that would probably be partly covered. The film is taken to be this form of the crystal, though it may grow in another, or be amorphous.", "method": "Plane-wave PAW DFT in our DFT code. rev-vdW-DF2 made the structures and vibrations, from starts that learned potentials proposed, and r²SCAN+rVV10, optB88-vdW and RPBE are single points on those structures. optB88-vdW is close kin to rev-vdW-DF2, so their agreement shows little, and RPBE has no dispersion, so it binds large fragments too weakly. A star marks what is adsorbed. Each fragment is alone in its cell on a clean face, where a film that grows is crowded and rough. Energies are electronic, with no zero-point energy unless they say so. The slab is Ti24Si48, with its lowest 36 atoms held, in a cell of 1.11 nm² by 25 Å, with a dipole correction. Its k-mesh is 2×2 shifted for structures and 3×3 shifted for energies, which are extrapolated from a Gaussian smearing of 0.2 eV. Each energy had a search for lower electronic states. rev-vdW-DF2's also tested for a magnet, and the other methods have spin only where it found one. Wavenumbers are with the slab held still, so by the reduced mass the stretch of a bond to one of its atoms is too low, by up to about half where that atom is much the lighter. Reactants and products are each at their lowest found, and apart, from runs that aren't among those timed here. For a metal complex that any cycle doses, a whole silane, H2, O2, O3 and N2O, that is only among the forms in which it lands from the gas. Free molecules and solids were relaxed in rev-vdW-DF2 too, in cells and meshes of their own, and each method has one cutoff for them and the slab. Atoms count as bonded within 1.22 times the sum of their covalent radii plus 0.1 Å, and hollows of different stacking aren't told apart.", "search": "The learned potential PET-MAD began 18 scans and 40 guesses with the bonds half made, and refined the lowest, which it also tried at 24 other places. Another learned potential climbed from 32 copies of the lowest tops. DFT tried 4 of the lowest paths, and a lower one may exist. Moves between sites and conformers are taken to be faster than the step. One calculator jumped between all these structures, which is the likely cause of any warning on its trajectory's energy.", "known_errors": ["Against 15 barriers of small molecules on Ru, Rh, Ir and NiAl, derived from measurements (three are those of functionals that match molecular beams, one of them RPBE), the mean absolute error was 0.41 eV (46% of the mean size) in rev-vdW-DF2, 0.50 (55%) in r²SCAN+rVV10, 0.35 (39%) in optB88-vdW and 0.16 (18%) in RPBE. On average rev-vdW-DF2 put the 7 from the gas 0.56 eV (77%) too low, the 5 splittings on the surface 0.29 eV (31%) too low and the 3 recombinations 0.28 eV (22%) too high. In rev-vdW-DF2, 29 differences between them of over 0.2 eV (0.87 on average) were 58% off, and 86% had the right sign. So rev-vdW-DF2 missed our pass mark (0.2 eV and 25%, with differences under 50% off and 85% right in sign). RPBE met it. Trends between faces are barely tested. No measured case had a halogen, a precursor or a large ligand, or was on Mo or a silicide.", "A random 162 steps were searched again on PET-MAD alone, about three times as hard and from another seed. In rev-vdW-DF2 its top was over 0.1 eV lower (about 14% of a typical barrier) in 24, and that much higher in 11. Only 10 of the lower ones were converged saddles that lead to the products, and those were at most 0.5 eV lower.", "As a test of the program alone, VASP made r²SCAN+rVV10 single points on the same structures for 1099 steps of smaller fragments without spin. Its barriers differed from our DFT code's by a mean 0.004 eV (0.6% of their mean size), and by at most 0.03."], "outcome": "The top is a saddle that was converged on DFT's forces, with a negative curvature along its mode. DFT relaxations from its two sides gave the structures before and after it. Those could stop at 0.05 eV/Å, so either may be a shelf and no true minimum.", "top_above_the_reactants_eV": {"rev-vdW-DF2": 0.11, "r²SCAN+rVV10": 0.28, "optB88-vdW": 0.1, "RPBE": 0.2, "range": "0.18 eV, 104% of their mean size (0.18 eV without RPBE)"}, "top_above_the_free_molecule_eV": {"rev-vdW-DF2": -0.69, "r²SCAN+rVV10": -0.54, "optB88-vdW": -0.79, "RPBE": 0.38, "range": "1.17 eV, 195% of their mean size (0.25 eV without RPBE)", "signs": "differ, but only by RPBE's"}, "reaction_energy_eV": {"rev-vdW-DF2": -2.53, "r²SCAN+rVV10": -2.41, "optB88-vdW": -2.5, "RPBE": -2.22, "range": "0.31 eV, 13% of their mean size (0.12 eV without RPBE)", "signs": "agree"}, "rates": {"about": "By transition-state theory, at kT/h over the highest in free energy of the top and the two sides, with no tunnelling, diffusion or count of equivalent paths. Where two fragments meet, a constant is per site, and is to be multiplied by both coverages. The adsorbate's atoms vibrate harmonically on a rigid slab, with imaginary modes and those under 50 cm⁻¹ raised to that, which understates the entropy of what is loosely bound.", "°C": [200, 300, 400], "forward": {"rev-vdW-DF2_zero_point_change_to_the_top_eV": -0.04, "rev-vdW-DF2_prefactor_over_the_top_at_300_°C_per_s": "1.0e+13", "log10_rate_constant_per_s": {"rev-vdW-DF2": [12.2, 12.4, 12.5], "r²SCAN+rVV10": [10.4, 10.9, 11.2], "optB88-vdW": [12.3, 12.5, 12.6], "RPBE": [11.2, 11.6, 11.8], "range": [1.9, 1.6, 1.4], "range_without_RPBE": [1.9, 1.6, 1.4]}}, "backward": {"rev-vdW-DF2_zero_point_change_to_the_top_eV": 0.0, "rev-vdW-DF2_prefactor_over_the_top_at_300_°C_per_s": "9.1e+12", "log10_rate_constant_per_s": {"rev-vdW-DF2": [-15.2, -10.3, -6.8], "r²SCAN+rVV10": [-15.7, -10.7, -7.2], "optB88-vdW": [-14.7, -9.9, -6.5], "RPBE": [-12.8, -8.3, -5.1], "range": [2.9, 2.4, 2.1], "range_without_RPBE": [1.0, 0.8, 0.7]}}, "from_the_gas": {"about": "Of an ideal gas that is trapped at every collision, and then either leaves or takes this step, on 15 sites a nm².", "collisions_per_site_and_s_at_10_Pa": [6200.0, 5600.0, 5200.0], "log10_chance_per_collision": {"rev-vdW-DF2": [0.0, 0.0, 0.0], "r²SCAN+rVV10": [0.0, 0.0, 0.0], "optB88-vdW": [0.0, 0.0, 0.0], "RPBE": [-7.2, -6.3, -5.6], "range": [7.2, 6.3, 5.6], "range_without_RPBE": [0.0, 0.0, 0.0]}}}, "in_rev-vdW-DF2": {"apart": {"SiCl4*": "Cl to 1 Ti (×2)", "Cl*": "Cl to 1 Ti", "SiCl3*": "Cl to 1 Ti (×2); Si to 1 Si and 2 Ti"}, "along_the_path": {"before": {"eV_against_the_top_on_the_structures_mesh": -0.08, "parting_Si2–Cl5_Å": 2.08, "bonded": "Cl to 1 Ti (×2)"}, "top": {"eV_against_the_top_on_the_structures_mesh": 0.0, "parting_Si2–Cl5_Å": 2.24, "bonded": "Cl to 1 Ti (×2)"}, "after": {"eV_against_the_top_on_the_structures_mesh": -1.48, "parting_Si2–Cl5_Å": 3.74, "bonded": "Si to 1 Ti; Cl to 1 Ti (×2)"}}, "at_the_top": {"bonds_to_the_slab_Å": {"Cl4–Ti(s)": [2.51], "Cl5–Ti(s)": [2.51]}, "own_bonds_Å": {"Cl1–Si2": 2.06, "Si2–Cl3": 2.05, "Si2–Cl4": 2.22, "Si2–Cl5": 2.24}, "bader_charge_e": -0.41, "bader_charges_e": {"Cl1": -0.7, "Si2": 2.39, "Cl3": -0.72, "Cl4": -0.7, "Cl5": -0.69}, "work_function_eV": {"clean": 4.38, "with_it": 4.4}, "d_band_centre_of_the_bonded_atoms_when_clean_eV": 0.95, "largest_move_of_a_slab_atom_Å": 0.09, "wavenumbers_cm-1": "119i 25 34 47 52 79 96 112 136 168 181 197 366 486 555", "structure_Å": "Cl1 0.00 0.00 5.14; Si2 0.51 -0.53 3.22; Cl3 1.88 -2.06 3.27; Cl4 1.59 1.26 2.48; Cl5 -1.43 -1.29 2.40; Ti(s) 1.91 1.21 0.00; Ti(s) -1.71 -2.02 0.01"}}, "notes": ["SiCl4* is taken as it lands from the gas, with no full bond from its Si to the slab. A form with one may be much lower, and may be the one in which it lands on another face.", "In RPBE the reactant lies above the free molecule at this structure, so that method's rates here mean little."], "run_times": ["a search for a fragment's poses with the learned potential PET-MAD (77 atoms): 708 s on 16 vCPUs (Intel Xeon).", "a search for a step's saddles with the learned potential PET-MAD (77 atoms): 1,311 s on 16 vCPUs (AMD EPYC).", "rev-vdW-DF2 search for a saddle and its ends in our DFT code, with the learned potential PET-MAD choosing the steps, 2 runs (77 atoms): 347 to 1,477 s each on 16 vCPUs (AMD EPYC, Intel Xeon).", "rev-vdW-DF2 relaxation of a slab in our DFT code (72 atoms): 31 s on 16 vCPUs (AMD EPYC).", "rev-vdW-DF2 single point on a slab in our DFT code, with a search for lower electronic states, 3 runs (72 to 77 atoms): 14 to 849 s each on 16 vCPUs (AMD EPYC, Intel Xeon).", "r²SCAN+rVV10 single point on a slab in our DFT code, with a search for lower electronic states, 2 runs (72 to 77 atoms): 79 to 104 s each on 16 vCPUs (AMD EPYC).", "optB88-vdW single point on a slab in our DFT code, with a search for lower electronic states, 2 runs (72 to 77 atoms): 31 to 60 s each on 16 vCPUs (AMD EPYC, Intel Xeon).", "RPBE single point on a slab in our DFT code, with a search for lower electronic states, 2 runs (72 to 77 atoms): 30 to 40 s each on 16 vCPUs (AMD EPYC, Intel Xeon).", "searches for saddles and their ends with a learned potential, and not DFT (77 atoms): 19 s on one shared H100.", "rev-vdW-DF2 force constants of an adsorbate by finite differences in our DFT code (77 atoms): 975 s on 16 vCPUs (Intel Xeon)."]}